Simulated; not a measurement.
{"formula": "CsTl2F7", "space_group": "Cmmm", "property": "refractive index and optical absorption", "method": {"name": "r²SCAN by independent particles, moved to HSE06's gap, without excitons, local fields, phonons or spin–orbit coupling", "program": "dft", "known_error": "In our tests on 54 crystals with direct gaps over 1.2 eV, it missed the refractive index measured below the gap by 3% on average, while Abbe numbers were about a quarter too high, and absorption near the edge was often only half the measured."}, "notes": ["If p, d or f levels of Tl form a band edge, spin–orbit coupling mixes them, which can brighten a weak or forbidden transition, though not one that parity forbids, and can shrink the spread between polarisations.", "The onsets share the error of HSE06's gap. In our tests on 150 semiconductors to which it gave 1 to 4 eV, HSE06 missed the measured gap by 0.3 eV on average, and was up to about 1 eV too narrow in ionic ones.", "The remaining notes are on the crystal's structure and ground state.", "The gap of a halide in r²SCAN is typically 25 to 35% too narrow, by our tests."], "values": {"refractive_index_at_long_wavelengths": 1.62, "electronic_permittivity": 2.61, "refractive_index_at_589_nm": 1.64, "refractive_index_at_589_nm_by_polarisation": {"along a": 1.65, "along b": 1.64, "along c": 1.63}, "birefringence_at_long_wavelengths": 0.024, "birefringence_at_589_nm": 0.028, "abbe_number": 34, "onset_of_direct_absorption_at_1_per_μm_eV": 4.54, "onset_above_band_gap_eV": 0.66, "onset_of_direct_absorption_at_10_per_μm_eV": 5.11, "direct_absorption_at_589_nm_per_μm": 0, "efficiency_of_an_ideal_solar_cell_0.5_μm_thick_by_direct_absorption_percent": 0.0}, "structure": {"cell": {"a": 6.855, "b": 11.577, "c": 4.383}, "sites": [["Cs", "2a", 0, 0, 0], ["Tl", "4j", 0, 0.3088, 0.5], ["F", "2c", 0.5, 0, 0.5], ["F", "4i", 0, 0.2956, 0], ["F", "8q", 0.1891, 0.1465, 0.5]], "relaxed_in": "r²SCAN", "starting_structure": "a calculated one from the Alexandria database"}, "ground_state": {"method": "r²SCAN", "program": "dft", "energy_above_hull_meV_per_atom": 0, "magnetic_order": "none"}, "notes_on_the_results": {"notes": ["Every transition is moved up by 1.32 eV, which makes the least direct gap 4.03 eV, as in HSE06. The band gap in HSE06 is 3.88 eV, and without phonons nothing is absorbed between the two.", "The transition across r²SCAN's least direct gap, at Γ, is weak: its Kane energy 2|p|²/m is 0.15 eV, as a mean over polarisations (0.46 along a, 0.00 along b and 0.00 along c). The first transition at that point whose mean Kane energy is 1 eV or more lies 0.63 eV higher.", "Direct absorption that is under 1 per μm, but can still matter in a thick piece, begins at the least direct gap of 4.03 eV.", "Some polarisation reaches 1 per μm at 4.27 eV, and at 4.94 eV all of them do, a spread of 0.66 eV. By axis, it is first reached at 4.27 eV along a, 4.49 eV along b and 4.94 eV along c.", "Up to 11 eV, the mean ε₂, smoothed by 0.1 eV, has a peak of 1.8 at 6.5 eV."]}, "run_times": {"this_property": ["HSE06 single point with band energies (10 atoms, 60 k-points, bands at 3 k-points): 7 s on 16 vCPUs (AMD EPYC).", "r²SCAN single point with independent-particle optics (10 atoms, 96 k-points, 24-point k-mesh for the optics, 78 bands, k·p interpolation between the k-points): 37 s on 4 vCPUs (Intel Xeon).", "r²SCAN single point with independent-particle optics (10 atoms, 96 k-points, 1 k-point for the optics, 18 empty bands): 12 s on 4 vCPUs (Intel Xeon).", "Together these used 5.1 vCPU-minutes."]}}